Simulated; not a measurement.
{"formula": "RbKPb2Bi2", "space_group": "Imm2", "property": "optical response and colour of a metal", "method": {"name": "r²SCAN+rVV10", "program": "dft", "known_error": "In our tests on 21 metals, its reflectance near 633 nm missed the measured one by 4 percentage points in the median, but by 19 to 28 in copper, TiN and AuAl₂, and in an earlier test by 38 in VN."}, "notes": ["The spectrum is that of independent particles, without local fields or spin–orbit coupling. The free electrons' damping isn't calculated, but taken as 0.1 eV. The transitions between bands are smeared by 0.1 eV, and their lifetimes, which would smooth peaks and dips, are left out.", "A reflectance is a flat surface's at normal incidence, and the colour is that of its mirror reflection in daylight. They and ε are means over polarisations. The film is free-standing and has that mean ε, and the sunlight is AM1.5G. The sphere is far smaller than the wavelength, and a value for a range is a mean over photon energy.", "The lowest plasmon is taken as the first energy at which ε₁ rises through zero with an ε₂ under 2, or under 5 if that zero is sharp. The strongest peak of energy loss can lie far higher. Over 8 eV ε₁ often grazes zero, so the plasmon can be many eV wide, and another zero could have counted. Its energy hasn't been tested against measurement."], "values": {"unscreened_plasma_energy_of_free_electrons_eV": 3.91, "least_unscreened_plasma_energy_over_polarisations_eV": 0.5, "polarisation_of_plasmon_and_onset": "along a", "lowest_plasmon_eV": 10.77, "interband_onset_eV": null, "reflectance_percent": {"450 nm": 70, "550 nm": 74, "633 nm": 76, "650 nm": 76}, "permittivity_at_633_nm": {"ε1": -17, "ε2": 14}, "interband_ε2": {"0.5 eV": 8.3, "0.75 eV": 13, "1 eV": 38, "1.25 eV": 66, "1.5 eV": 36, "2 eV": 13, "3 eV": 3.3, "5 eV": 6.9}, "plasmonic_quality_−ε1/ε2_at_633_nm": 1.2, "colour_CIELAB": {"L*": 89, "a*": 0, "b*": 3, "C*": 4}, "sunlight_absorbed_by_an_opaque_piece_percent": 30, "daylight_through_a_10_nm_film_percent": 34, "width_of_hyperbolic_range_eV": 0.4, "absorption_of_a_small_sphere_in_water_um2_per_um3": {"400 to 700 nm": 33, "700 to 1350 nm": 3.0}, "mean_interband_ε2_from_800_to_2500_nm": 35}, "structure": {"cell": {"a": 6.673, "b": 6.765, "c": 9.727}, "sites": [["Rb", "2a", 0, 0, 0], ["K", "2b", 0, 0.5, 0.2482], ["Pb", "4c", 0.2585, 0, 0.3654], ["Bi", "4d", 0, 0.2627, 0.6376]], "relaxed_in": "r²SCAN+rVV10", "starting_structure": "a calculated one, made by putting other elements into a structure from the Materials Project or the Crystallography Open Database and relaxing it with the learned potential PET-OMat"}, "ground_state": {"method": "r²SCAN+rVV10", "program": "dft", "energy_above_hull_meV_per_atom": 8, "magnetic_order": "none"}, "notes_on_the_results": {"notes": ["The free electrons' plasma energy is 3.91 eV (4.8 along a, 4.7 along b and 0.5 along c). The plasmon is given for light polarised along a, where the crystal conducts best. That polarisation's ε₁ first rises through zero at 0.83 eV, but with an ε₂ of 23 that is too damped to count as a plasmon. The lowest zero that is sharp, or has little loss, is the plasmon at 10.77 eV. By axis, the lowest plasmons are: none under 8 eV (a zero at 0.83 eV is too damped) along a, none under 8 eV (a zero at 0.78 eV is too damped) along b and 3.80 eV along c.", "Up to 8 eV, the mean ε₂ of the transitions between bands has local peaks of 66 at 1.2 eV and 7.4 at 4.8 eV. For light polarised along a, the ε₂ of the transitions between bands is already over 1 at 0.3 eV, the lowest energy that is looked at, so no onset is given. A clear window, in which it stays under 1 just above the plasmon, is looked for only where the plasmon lies under 5 eV.", "Between 0.5 and 5 eV, a small sphere of it in water absorbs with its most prominent peak at 3.24 eV, where its cross-section for each volume is 122 μm² per μm³ and ε is −2.9 + 2.5i for the polarisation that absorbs most. The sphere's plasmon needs ε₁ near −3.5 and a small ε₂.", "From 0.3 eV, the lowest energy that is looked at, to 0.70 eV the crystal is hyperbolic: ε₁ is negative for one polarisation and positive for another, and in both larger in size than ε₂. The loss matters least at 0.48 eV, where ε is −77 + 33i along a, −74 + 28i along b and 46 + 4.6i along c. Its upper end is set by the negative ε₁, and just beyond it ε is −12 + 13i along b."]}, "run_times": {"this_property": ["r²SCAN+rVV10 single point with independent-particle optics (6 atoms, 300 k-points, 150-point k-mesh for the optics, 98 bands, k·p interpolation between the k-points): 91 s on 4 vCPUs (Intel Xeon)."]}}